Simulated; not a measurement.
{"formula": "Tl2SrCaBr6", "space_group": "R3", "property": "band gap", "method": {"name": "HSE06, without phonons or spin–orbit coupling, but for the values that name the coupling", "program": "dft", "known_error": "In our tests on ten halides of Tl or Pb, HSE06 without spin–orbit coupling missed the measured gap by 0.3 eV on average, either way."}, "notes": ["The change that spin–orbit coupling makes to the gap is from HSE06 made self-consistent with it.", "In our tests on five halides of Tl or Pb, HSE06's gap with the coupling was 0.4 to 1.0 eV narrower than the measured one.", "Coordinates of k are in the reciprocal axes of the conventional cell."], "values": {"band_gap_eV": 5.0, "gap_type": "indirect", "valence_top_at": "zone-boundary point k = (0, 0, 1.5)", "conduction_bottom_at": "zone-boundary point k = (0, 0.5, 1)", "least_direct_gap_eV": 5.03, "least_direct_gap_at": "zone-boundary point k = (0, 0, 1.5)", "band_gap_with_spin_orbit_eV": 4.62, "least_direct_gap_with_spin_orbit_eV": 4.69}, "structure": {"cell": {"a": 7.999, "c": 19.481}, "sites": [["Tl", "3a", 0, 0, 0], ["Tl", "3a", 0, 0, 0.4986], ["Sr", "3a", 0, 0, 0.2198], ["Ca", "3a", 0, 0, 0.7184], ["Br", "9b", 0.0719, 0.339, 0.7918], ["Br", "9b", 0.0789, 0.7193, 0.2939]], "relaxed_in": "r²SCAN+rVV10", "starting_structure": "a calculated one from the Alexandria database"}, "ground_state": {"method": "r²SCAN+rVV10", "program": "dft", "energy_above_hull_meV_per_atom": 52, "band_gap_eV": 4.46, "band_gap_with_spin_orbit_eV": 4.03, "magnetic_order": "none"}, "run_times": {"this_property": ["HSE06 single point with band energies, 2 runs (10 atoms, 16 k-points): 31 s (bands at 3 k-points) and 37 s (bands at 4 k-points) on 16 vCPUs (Intel Xeon).", "HSE06+SOC single point with band energies (10 atoms, 16 k-points, bands at 3 k-points): 4.2 min on 16 vCPUs (Intel Xeon).", "Together these used 86 vCPU-minutes."]}}